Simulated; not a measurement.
{"formula": "H3PO4", "space_group": "P2_1/c", "property": "relaxed structure and ground state", "method": {"name": "r²SCANh", "program": "dft", "in_general": "The crystal is relaxed with density functional theory in a plane-wave PAW code, using r²SCANh, a hybrid of r²SCAN with a tenth of exact exchange, with spin. DFT starts from a learned potential's guess (PET-MAD or PET-OMat) where that lies near the starting structure, and from the starting structure too where the guess goes far. A few collinear magnetic orders are tried wherever a moment survives, and the relaxation keeps the starting symmetry unless such an order lowers it. All this is at 0 K, for perfectly ordered crystals, without zero-point energy, spin–orbit coupling, a Hubbard U or long-range dispersion forces. Here r²SCAN relaxes each crystal first and searches its magnetic orders. r²SCANh then relaxes it again on a coarser k-mesh, and its energy is corrected to the usual mesh by the change that r²SCAN shows between the two. That leaves an error of about 2 meV per atom in an insulator, and up to 20 in a metal. Where both functionals give a crystal no moments and a gap of over 0.15 eV, and r²SCAN shows that the coarser mesh displaces its structure, that is corrected in the same way."}, "values": {"volume_Å3_per_atom": 9.99, "density_g_per_cm3": 2.04, "formation_energy_eV_per_atom": -1.629, "band_gap_eV": 7.66, "least_direct_gap_eV": 7.66, "magnetic_order": "none"}, "structure": {"cell": {"a": 5.756, "b": 4.783, "c": 11.672, "beta": 95.84}, "sites": [["H", "4e", 0.0213, 0.1328, 0.3226], ["H", "4e", 0.2251, 0.0665, 0.9505], ["H", "4e", 0.3669, 0.0126, 0.6705], ["P", "4e", 0.2917, 0.6884, 0.859], ["O", "4e", 0.1754, 0.1022, 0.3707], ["O", "4e", 0.2181, 0.6787, 0.2449], ["O", "4e", 0.225, 0.6353, 0.4626], ["O", "4e", 0.4421, 0.1438, 0.6185]], "relaxed_in": "r²SCANh", "starting_structure": "a calculated one from the Materials Project", "before_relaxation": {"space_group": "P2_1/c", "cell": {"a": 5.748, "b": 4.732, "c": 11.495, "beta": 95.8}, "sites": [["H", "4e", 0.0158, 0.1349, 0.3232], ["H", "4e", 0.2243, 0.0757, 0.9522], ["H", "4e", 0.3652, 0.0075, 0.6711], ["P", "4e", 0.2914, 0.6886, 0.8609], ["O", "4e", 0.1715, 0.1027, 0.3732], ["O", "4e", 0.2171, 0.6781, 0.2443], ["O", "4e", 0.2274, 0.6299, 0.4655], ["O", "4e", 0.4427, 0.1413, 0.618]]}}, "notes_on_the_results": {"notes": ["Relaxed H₃PO₄: space group P2_1/c, 32 atoms in the primitive cell, 9.99 Å³ per atom, 2.04 g/cm³", "Neighbours: H1 and H3 have 1 O at 1.00 to 1.01 Å, and face 1 O at 1.53 to 1.57 Å (O–H···O 173 to 177°). H2 has 1 O at 0.98 Å, and faces 1 O at 1.85 Å (O–H···O 157°). P has 4 O (1 at 1.50, 1 at 1.54 and 2 at 1.55 Å). O1, O3 and O4 have 1 H at 0.98 to 1.01 Å and 1 P at 1.54 to 1.55 Å. O2 has 1 P at 1.50 Å.", "The strongest bonds, judged by their lengths, form separate H₃PO₄ groups, and the shortest contact between those is H–O at 1.53 Å. Between atoms other than H it is O–O at 2.54 Å.", "Formation energy: −1.629 eV per atom, from H₂ molecules, black P (space group Cmce; measured enthalpies usually start from red P or else from white P, which lies higher) and O₂ molecules.", "Magnetism: no moments.", "r²SCAN had relaxed the crystal to 10.00 Å³ per atom.", "Band gap (r²SCANh): 7.66 eV, direct, at Γ. On this structure r²SCAN's gap is 6.73 eV, and direct."]}, "run_times": {"this_calculation": ["The learned potential PET-MAD, first guess at the structure, which DFT may not use (32 atoms): 15 s on 4 vCPUs (Intel Xeon).", "r²SCAN single point, 2 runs (32 atoms): 7 s (32 k-points, spin-polarised) and 8 s (120 k-points) on 16 vCPUs.", "r²SCAN single point (32 atoms, 12 k-points): 11 s on 4 vCPUs (Intel Xeon).", "r²SCAN relaxation, 2 runs (32 atoms): 9 s (120 k-points, 2 steps) and 10 s (32 k-points, 10 steps) on 16 vCPUs.", "r²SCANh relaxation (32 atoms, 12 k-points, 6 steps): 25 s on 16 vCPUs (AMD EPYC).", "r²SCAN single point with band energies (32 atoms, 32 k-points, bands at 88 k-points): 12 s on 16 vCPUs (AMD EPYC).", "r²SCAN single point with band energies (32 atoms, 32 k-points, bands at 5 k-points): 28 s on 4 vCPUs (Intel Xeon).", "r²SCANh single point with band energies (32 atoms, 18 k-points, bands at 1 k-point): 16 s on 16 vCPUs (Intel Xeon).", "Together these used 27 vCPU-minutes."]}}